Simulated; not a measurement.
{"formula": "Sr2MgMoO6", "space_group": "I4/m", "property": "point defect", "of": {"defect": "Mn on Mg's site"}, "method": {"name": "r²SCAN supercell at one k-point, searched from several starting structures in PBEsol, corrected for its size, and set against HSE06's band edges", "program": "VASP 6.6.1, with our DFT code for the band edges and the permittivity, and pydefect 0.10.1 for the correction", "known_error": "Twenty-nine levels of Ti to Cu, nearly all in tetrahedral semiconductors, were 0.2 eV from measured ones on average, but both in gaps of over 3.5 eV were 0.8 too high; formation energies were 0.5 eV off for Schottky and Frenkel pairs, nearly all in halides, and a like calculation of neutral oxygen vacancies was 0.8 eV off."}, "notes": ["Charges from +5 to −1 were calculated, in a supercell of 60 atoms whose images lie 9.6 Å apart. There, at one mean-value k-point, away from Γ, VASP relaxed 34 defect structures with PBEsol, and then, with r²SCAN, the best at each charge that the defect held. A relaxation stops, often at its first step in the second functional, once it is predicted to gain under 4 meV more in the first or 8 meV in the second, and that gain is counted. One that runs out of steps may have up to 50 meV left. The size correction (after Kumagai and Oba) uses a static permittivity of 21 to 25 by axis.", "The remaining notes are on the crystal's structure and ground state.", "A measured crystal that otherwise matches it is reported with a distortion to a lower symmetry, which the calculated one lacks.", "The gap in r²SCAN is typically 20 to 30% too narrow, by our tests."], "structure": {"cell": {"a": 5.559, "c": 7.96}, "sites": [["Sr", "4d", 0, 0.5, 0.25], ["Mg", "2a", 0, 0, 0], ["Mo", "2b", 0, 0, 0.5], ["O", "4e", 0, 0, 0.259], ["O", "8h", 0.2239, 0.2946, 0]], "relaxed_in": "r²SCAN", "starting_structure": "a calculated one from the Materials Project"}, "values": {"host_band_gap_eV": 3.54, "stable_charges": [5, 4, 3, 2, 1, 0], "transition_levels": [{"charges": "+5/+4", "above_valence_band_eV": 0.58, "below_conduction_band_eV": 2.96}, {"charges": "+4/+3", "above_valence_band_eV": 0.81, "below_conduction_band_eV": 2.73}, {"charges": "+3/+2", "above_valence_band_eV": 0.85, "below_conduction_band_eV": 2.69}, {"charges": "+2/+1", "above_valence_band_eV": 2.91, "below_conduction_band_eV": 0.63}, {"charges": "+1/0", "above_valence_band_eV": 2.99, "below_conduction_band_eV": 0.55}], "formation_energy_with_fermi_level_at_valence_band_top_eV": {"+5": -8.18, "+4": -7.6, "+3": -6.79, "+2": -5.93, "+1": -3.02, "0": -0.03, "-1": 4.41}, "formation_energy_with_fermi_level_in_mid_gap_eV": -2.39, "growth_for_these_energies": {"favours_the_defect": "most", "chemical_potentials_from_elements_at_0_K_eV": {"Mn": -0.57, "Mg": -2.78}, "in_equilibrium_with": ["solid Sr₂MnMoO₆ from the Materials Project"]}, "unpaired_electrons": {"+5": 2, "+4": null, "+3": null, "+2": 3, "+1": 4, "0": 5}, "capture_of_a_carrier": {"charge_before": 3, "captures": "electron", "zero_phonon_line_eV": 2.69, "relaxation_energy_eV": 0.52, "mean_phonon_energy_meV": 70, "huang_rhys_factor": 7.3, "classical_barrier_to_nonradiative_capture_eV": 2.29, "emission_peak_if_radiative_eV": 2.17, "emission_width_at_300_K_eV": 0.48}}, "ground_state": {"method": "r²SCAN", "program": "our DFT code", "energy_above_hull_meV_per_atom": 0, "magnetic_order": "none"}, "notes_on_the_results": {"notes": ["Aligned by the mean electrostatic potential, HSE06's valence-band top lies 0.73 eV below r²SCAN's, and its conduction-band bottom 0.24 eV above r²SCAN's, whose gap is 2.57 eV with the supercell's settings. Unless it is said below, a deep level stays put while those edges move, so its depth changes by that edge's shift.", "At a charge of +3, with two unpaired electrons and 85% of the atoms' spin on one Mn, it has 6 O at 1.85 to 1.96 Å, where Mg had 6 O at 2.06 Å. At a charge of +2, with three unpaired electrons and 92% of the atoms' spin on one Mn, it has 6 O at 1.91 to 1.95 Å, where Mg had 6 O at 2.06 Å. At a charge of +4, with three unpaired electrons and 56% of the atoms' spin on one Mn, it has 6 O at 1.84 to 1.91 Å, where Mg had 6 O at 2.06 Å. At a charge of +1, with four unpaired electrons and 93% of the atoms' spin on one Mn, it has 6 O at 1.91 to 2.07 Å, where Mg had 6 O at 2.06 Å. At a charge of +5, with two unpaired electrons and 41% of the atoms' spin on one Mn, it has 6 O at 1.79 to 1.90 Å, where Mg had 6 O at 2.06 Å.", "At a charge of +3 the defect can capture an electron from the conduction-band bottom, which frees 2.69 eV. The atoms then move, by 1.5 amu^½ Å in mass-weighted distance, and give 0.52 eV to phonons, so the emission peaks at 2.17 eV. Of that relaxation, 0.15 eV is the correction for the cell's size, mostly for the ions' polarisation beyond it. The motion and its forces are only those within the cell. By the forces that set off that motion, the phonons' mean energy is 70 meV, and so the Huang–Rhys factor is 7.3. That makes the band 0.45 eV wide at half its height in the cold, and 0.48 eV at 300 K. The two states' parabolas cross 2.3 eV up, which is the classical barrier to capture without light. Any error in HSE06's gap passes into these energies. Stiff modes rule the phonons' mean energy, so the Huang–Rhys factor is a lower bound. This isn't the light of a transition within Mn's own d or f shells, which wasn't calculated. The electron is taken from its band's edge, though by this method it first traps itself in this crystal, by 0.33 eV, which would lower the zero-phonon line by as much. In our tests in GaN, this method's emission peaks were 0.15 to 0.9 eV too low.", "Where Mn has a partly filled d or f shell, its levels are less sure, since r²SCAN misplaces such a shell. The spin isn't settled, since with one unpaired electron the charge of +4 lies only about 0.14 eV higher than with three; and with four unpaired electrons the charge of +3 lies only about 0.01 eV higher than with two. At a charge of +5 the correction for the cell's size is −0.1 eV. It takes the charge as a point, and hasn't been tested here at so high a charge, so what rests on that state is less sure than usual.", "O₂ is taken as no richer than at 1000 K and 1 bar, and all else is at 0 K. With the Fermi level less than 3.02 eV above the valence-band top its energy is below zero, so it would form until it had pushed the Fermi level back. When neutral it costs about nothing, so it mixes freely with the host.", "The level (+5/+4) lies inside r²SCAN's own valence band, and would leave the gap if it moved with that edge to HSE06's. By this method, the last hole at a charge of +5 is bound hardly more deeply, if at all, than one that traps itself in the perfect crystal, which gains 0.55 eV with its self-interaction avoided. So it may belong or pass to the host, and that charge may not be stable. The charges +4, +3 and +1 are stable by 0.12 eV at most, which is within this method's error, so they may not all be stable. Its structure at a charge of 0 isn't described here, and may differ by bonds that are broken or made. Only the nearest neighbours are listed, so longer bonds may be left out. In such a compound of Mo, HSE06's gap may be too wide as well as too narrow, and the levels' depths err with it. The edges' error also passes into the formation energies of charged states, and of those with a shallow or localised carrier."]}, "run_times": {"this_property": ["Our DFT code, r²SCAN single point (10 atoms, 4×4×4 k-mesh): 7 s on 4 vCPUs (AMD EPYC).", "Our DFT code, HSE06 single point with band energies (10 atoms, 4×4×4 k-mesh, bands at 3 k-points): 27 s on 16 vCPUs (AMD EPYC).", "Our DFT code, r²SCAN single point with band energies (10 atoms, 6×6×6 k-mesh, bands at 4 k-points): 8 s on 4 vCPUs (AMD EPYC).", "Our DFT code, r²SCAN DFPT Γ-point phonons, permittivity and Born charges with their ground state (10 atoms, 5×5×5 k-mesh, further k-points of its own for the field's response): 13 s on 16 vCPUs (AMD EPYC).", "pydefect, finite-size charge corrections, 41 runs: 1 to 4 s each on 4 vCPUs, summing to 1.7 min.", "Its runs, timed or not, include those on the perfect crystal, and any on an element, but not those behind its hull of competing phases."]}}